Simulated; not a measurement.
{"formula": "PtGaF6", "space_group": "P-1", "property": "effective masses", "method": {"name": "r²SCAN without spin–orbit coupling or phonons, as the bare bands' conductivity masses, averaged over each edge's carriers at 300 K", "program": "The DFT code and BoltzTraP2 26.3.1"}, "notes": ["A carrier's mass is the harmonic mean over directions.", "The distance to the next band is the least at one k-point, among the states within 0.1 eV of the edge.", "Spin–orbit coupling on its heavy atoms can change the masses markedly.", "The moments are held in their order, which a real crystal may have lost at 300 K. Another order, even of nearly the same energy, can halve or double a heavy mass.", "Values are capped at 50 mₑ. A heavier mass is only rough, and the interpolation's noise can make it far too light.", "The remaining notes are on the crystal's structure and ground state.", "With spin–orbit coupling a gap in r²SCAN is usually too narrow, so it needn't be nearer the real one than the gap without.", "The magnetic orders were compared without spin–orbit coupling, which is strong on Pt, and can change which is lowest.", "r²SCAN can choose the wrong magnetic order, or give one to a crystal that really has none."], "caution": "Some of these results are doubtful; see the notes after them.", "values": {"electron_mass_mₑ": 4.8, "electron_masses_by_direction_mₑ": {"at 7° from [01−1]": 2.7, "at 4° from [011]": 4.5, "at 3° from the normal to the bc plane": 34}, "electron_density_of_states_mass_mₑ": 8.2, "effective_density_of_conduction_states_at_300_K_per_cm3": 5.9e+20, "distance_to_the_next_conduction_band_of_its_spin_eV": 0.09, "hole_mass_mₑ": 20, "hole_masses_by_direction_mₑ": {"at 2° from [1−11]": 7.4, "at 6° from [1−1−1]": "over 50", "at 15° from [110]": "over 50"}, "hole_density_of_states_mass_mₑ": 17, "effective_density_of_valence_states_at_300_K_per_cm3": 1.7e+21, "distance_to_the_next_valence_band_of_its_spin_eV": 0.68}, "structure": {"cell": {"a": 4.914, "b": 4.977, "c": 5.329, "alpha": 63.29, "beta": 89.6, "gamma": 61.48}, "sites": [["Pt", "1a", 0, 0, 0], ["Ga", "1f", 0.5, 0, 0.5], ["F", "2i", 0.1113, 0.1487, 0.2511], ["F", "2i", 0.2488, 0.1578, 0.7414], ["F", "2i", 0.4323, 0.4422, 0.2762]], "relaxed_in": "r²SCAN", "starting_structure": "a calculated one from the Alexandria database"}, "ground_state": {"method": "r²SCAN", "program": "dft", "energy_above_hull_meV_per_atom": 54, "magnetic_order": "antiferromagnetic"}, "notes_on_the_results": {"notes": ["Holes: 7.39 mₑ at 2° from [1−11], 92 at 6° from [1−1−1] and 460 at 15° from [110], with a harmonic mean of 20.2. Their density-of-states mass, with all bands and valleys, is 16.6 mₑ. At the edge's own wavevector, the next band of its spin lies 0.75 eV lower. Among the states within 0.1 eV of the edge, that vertical distance falls to about 0.68 eV.", "The gap of these bands, 1.66 eV, is well under HSE06's, 3.16, so their edges may be other states than the real ones, or have other shapes.", "The magnetic cell is twice as large as the crystal's primitive cell. That folds the bands, so the next band can be the same one, brought from another wavevector.", "The remaining notes are on the crystal's structure and ground state.", "Without a U, the gap in r²SCAN of a compound with moments on an open d shell can be several times too narrow."], "on_the_method": {"known_error": "We have no test on magnets or on bands as narrow as its electrons' and holes', whose masses depend strongly on the functional, and whose real carriers often hop as small polarons."}}, "run_times": {"this_property": ["r²SCAN single point with band energies, 6 runs (16 atoms, 192 k-points, spin-polarised): from 11 s (bands at 1 k-point) to 42 s (bands at 320 k-points) on 16 vCPUs (AMD EPYC), summing to 2.7 min.", "BoltzTraP2, band interpolation and Boltzmann transport (16 atoms, 6 bands, 572 irreducible k-points): 17 s on 4 vCPUs (AMD EPYC).", "Together these used 44 vCPU-minutes."]}}